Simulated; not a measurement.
{"formula": "Bi2Si3O9", "space_group": "P6_3/m", "property": "Seebeck coefficient against doping and temperature", "of": {"carriers": "holes"}, "method": {"name": "Boltzmann equation at a constant relaxation time, on HSE06's bands with spin–orbit coupling, as our own script fitted them to its levels and r²SCAN's", "program": "The DFT code and BoltzTraP2 26.3.1", "known_error": "In our only tests with gaps over 1 eV in r²SCAN, on three oxides and TiCoSb, whose gaps reach 2.2 eV, it fell short of all 14 measured coefficients, typically by a third. Our checks add no k-points between the lines that a note describes, so a value can occasionally be off by several times what they show, above all where many bands cross near an edge, as in a supercell."}, "notes": ["Each mass is that of one parabolic band with as many holes and the same conductivity or Seebeck coefficient.", "The values without an axis are for grains of all orientations side by side.", "While one sign of carrier conducts, the coefficient depends on how the relaxation time changes with energy, and not on its length. The second set of values has scattering in proportion to the density of states, which in doped crystals missed measurements by more, nearly always falling short, and sometimes had the wrong sign.", "The highest power factor is sought among the dopings of 10¹⁷ to 10²¹ per cm³ that give the coefficient the carriers' own sign, and leave the Fermi level within 0.5 eV of the gap.", "Doping only moves the Fermi level in the static crystal's bands, which is crude at 10²¹ per cm³. Phonon drag and polarons are left out, and whether the crystal can be so doped or so heated isn't calculated.", "The remaining notes are on the crystal's structure and ground state.", "With spin–orbit coupling a gap in r²SCAN is usually too narrow, so it needn't be nearer the real one than the gap without."], "structure": {"cell": {"a": 6.844, "c": 9.51}, "sites": [["Bi", "4f", "1/3", "2/3", 0.0252], ["Si", "6h", 0.2793, 0.0653, 0.25], ["O", "6h", 0.0565, 0.8102, 0.25], ["O", "12i", 0.0787, 0.6632, 0.6086]], "relaxed_in": "r²SCAN", "starting_structure": "a calculated one from the Materials Project"}, "values": {"net_doping_per_cm3": [1e+18, 1e+19, 1e+20, 1e+21], "seebeck_coefficient_microvolt_per_K": {"300 K": [579, 381, 193, 63], "600 K": [672, 474, 280, 112], "900 K": [723, 525, 328, 144]}, "seebeck_coefficient_with_scattering_by_density_of_states_microvolt_per_K": {"300 K": [530, 333, 149, 28], "600 K": [618, 420, 227, 75], "900 K": [674, 476, 280, 113]}, "seebeck_coefficient_by_axis_microvolt_per_K": {"a": {"300 K": [575, 377, 188, 53], "600 K": [661, 463, 268, 97], "900 K": [708, 510, 313, 128]}, "c": {"300 K": [583, 386, 198, 72], "600 K": [684, 486, 292, 124], "900 K": [736, 538, 341, 155]}}, "conductivity_over_relaxation_time_1e18_per_ohm_m_s": {"300 K": [0.015, 0.15, 1.4, 13], "600 K": [0.014, 0.14, 1.4, 12], "900 K": [0.013, 0.13, 1.3, 12]}, "conductivity_over_relaxation_time_by_axis_1e18_per_ohm_m_s": {"a": {"300 K": [0.012, 0.12, 1.1, 9.2], "600 K": [0.01, 0.1, 1.0, 8.4], "900 K": [0.009, 0.09, 0.89, 7.6]}, "c": {"300 K": [0.021, 0.21, 2.1, 21], "600 K": [0.021, 0.2, 2.0, 20], "900 K": [0.02, 0.2, 2.0, 20]}}, "fermi_level_below_the_valence_band_top_eV": {"300 K": [-0.11, -0.05, 0.02, 0.17], "600 K": [-0.27, -0.16, -0.03, 0.15], "900 K": [-0.46, -0.28, -0.1, 0.13]}, "conductivity_mass_in_electron_masses": {"300 K": [1.9, 1.9, 1.9, 2.2], "600 K": [2.1, 2.1, 2.1, 2.3], "900 K": [2.2, 2.2, 2.2, 2.4]}, "seebeck_mass_in_electron_masses": {"300 K": [1.9, 1.9, 1.9, 2.1], "600 K": [2.0, 2.0, 2.0, 2.1], "900 K": [2.0, 2.0, 2.0, 1.9]}, "highest_power_factor_over_relaxation_time_1e10_W_per_m_K2_s": {"300 K": null, "600 K": 16, "900 K": 24}, "doping_at_that_power_factor_per_cm3": {"300 K": null, "600 K": 6e+20, "900 K": 8e+20}, "seebeck_coefficient_at_that_power_factor_microvolt_per_K": {"300 K": null, "600 K": 141, "900 K": 164}, "gap_of_these_bands_eV": 4.79}, "ground_state": {"method": "r²SCAN", "program": "dft", "energy_above_hull_meV_per_atom": 3, "magnetic_order": "none"}, "notes_on_the_results": {"notes": ["The bands are r²SCAN's, corrected by a fit to HSE06's own levels at 36 k-points. Near the edges the fit misses a point that is left out of it by about 5 meV, on average.", "The bands have a gap of 4.79 eV, against a gap of 3.99 eV in r²SCAN with spin–orbit coupling.", "Within 0.3 eV of their top, the valence bands have maxima at Γ (one valley).", "The sums count the calculated bands' states within 1.2 eV of the band edges, with BoltzTraP2's limit on the Fermi function's argument (fd._FD_XMAX) set to 60. For the second set, our script finds the mean squared velocity at each energy in bins of 0.005 meV, on up to eight randomly shifted k-meshes.", "BoltzTraP2 interpolated the bands from 180 k-points that symmetry leaves distinct, and misses further points near the edges by about 1 meV. The crystal's lattice planes lie up to 9.5 Å apart, so each k-point near a band edge was put on a line of 16 across the zone, at right angles to those planes. As a check, the sums were repeated with lines of half as many, and with a Fourier series that is smoother from one line to the next, each time with other random shifts. That changes the given tables of Seebeck coefficients and conductivities by 5% or less, with a coefficient's size taken as at least 86 μV/K and at most 500. Any that it changes by over 5%, or doesn't give, is null, as is an axis's coefficient wherever its conductivity is. So is any mass or power factor that rests on one, or itself changes by over 10%, or whose best doping isn't settled.", "The remaining notes are on the crystal's structure and ground state.", "Without spin–orbit coupling, a wide gap in r²SCAN of an oxide of Bi is typically within about 10% of the measured edge of absorption."]}, "run_times": {"this_property": ["r²SCAN+SOC single point with band energies, 6 runs (28 atoms, 48 k-points): from 17 s (bands at 6 k-points) to 1.9 min (bands at 56 k-points) on 16 vCPUs, summing to 5.0 min.", "Gaussian-process model of a hybrid's correction to the bands, 3 runs: 1 s each on 4 vCPUs (AMD EPYC), summing to 3 s.", "HSE06+SOC single point with band energies, 5 runs (28 atoms, 18 k-points, bands at 6 k-points, light settings): 1.8 to 2.2 min each on 32 vCPUs (AMD EPYC), summing to 10 min.", "BoltzTraP2, band interpolation and Boltzmann transport, 3 runs (28 atoms, 11 bands): from 22 s (100 irreducible k-points) to 23 s (180 irreducible k-points) on 4 vCPUs (Intel Xeon), summing to 67 s.", "BoltzTraP2, band interpolation and search for valleys (28 atoms, 11 bands, 73 irreducible k-points): 3 s on 4 vCPUs (Intel Xeon).", "Together these used 6.7 vCPU-hours."]}}